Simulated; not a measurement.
{"formula": "K2NaCoH6", "space_group": "Fm-3m", "property": "relaxed structure and formation energy", "method": {"name": "r²SCAN", "program": "dft", "known_error": "On compounds other than oxides and halides in our tests, it missed measured formation enthalpies by 0.06 eV per atom and volumes by 1.6% on average. Its competing phases and elements may have used any of our builds. Put on one zero, their energies agreed within 0.13 meV per atom in nine of ten, but about one magnetic run in fifty ended in another state."}, "notes": ["A learned potential took the relaxation's first steps, and DFT finished it. No distortion of lower symmetry was looked for, except any that an order of spins or orbitals brings, so the crystal may be unstable against one.", "The hull is built from a list of measured and predicted phases of these elements, in the same method. Most of those were relaxed by a learned potential and then loosely by DFT, which in a few left the potential's cell as it was.", "In our tests the cohesive energies of 22 transition metals missed by 0.4 eV per atom on average, and a compound carries its elements' errors in proportion.", "The formation energy leaves out zero-point energy, which matters with so much hydrogen.", "Our list of phases has no other structure of this formula, so none was compared.", "The gap in r²SCAN is typically 20 to 30% too narrow, by our tests."], "structure": {"cell": {"a": 7.83}, "sites": [["K", "8c", 0.25, 0.25, 0.25], ["Na", "4a", 0, 0, 0], ["Co", "4b", 0.5, 0.5, 0.5], ["H", "24e", 0.2998, 0, 0]], "relaxed_in": "r²SCAN", "before_relaxation": {"source": "a calculated one from the Open Quantum Materials Database", "space_group": "Fm-3m", "cell": {"a": 7.8}, "sites": [["K", "8c", 0.25, 0.25, 0.25], ["Na", "4a", 0, 0, 0], ["Co", "4b", 0.5, 0.5, 0.5], ["H", "24e", 0.2986, 0, 0]]}}, "values": {"formation_energy_eV_per_atom": -0.303, "energy_above_hull_meV_per_atom": 3, "cohesive_energy_eV_per_atom": 2.45, "band_gap_eV": 2.04, "gap_is_direct": true, "least_direct_gap_eV": 2.04, "density_g_per_cm3": 2.3, "volume_Å3_per_atom": 12.0, "magnetic_order": "none", "dimensions_of_bonding": 3, "is_polar": false, "nearest_neighbours_Å": {"Co–H": 1.57, "Na–H": 2.35, "K–H": 2.8}, "neighbours": {"K": "12 H at 2.80 Å [distorted KH₁₂ cuboctahedron]", "Na": "6 H at 2.35 Å [NaH₆ octahedron]", "Co": "6 H at 1.57 Å [CoH₆ octahedron]", "H": "1 Co at 1.57 Å, 1 Na at 2.35 Å and 4 K at 2.80 Å"}, "shortest_distances_of_other_pairs_Å": {"K–Na": 3.39, "K–Co": 3.39, "K–K": 3.91, "Na–Co": 3.91}, "lowest_mixture_of_other_formulas": [{"formula": "K3CoH6", "space_group": "Pnma", "share_of_atoms": 0.667, "formation_energy_eV_per_atom": -0.303, "structure_is_by_analogy": true}, {"formula": "Na3CoH6", "space_group": "Pnma", "share_of_atoms": 0.333, "formation_energy_eV_per_atom": -0.31, "structure_is_from": "OQMD"}], "energy_above_that_mixture_meV_per_atom": 3}, "notes_on_the_results": {"notes": ["Through its 6 H, Na shares corners with 6 Co. Through its 6 H, Co shares corners with 6 Na. That count leaves out K.", "The formation energy is relative to bcc K, bcc Na, ferromagnetic fcc Co (lower in r²SCAN than its usual form) and H₂ molecules.", "The relaxed crystal is itself among the listed phases, one from Alexandria.", "No moments survive from a start with parallel spins.", "The band gap is direct, at X. The valence bands are as high at W, to within 0.01 eV."]}, "run_times": {"relaxation_and_ground_state": ["The learned potential PET-OMat, first guess at the structure, which DFT may not use (10 atoms): 7 s on 4 vCPUs (AMD EPYC).", "r²SCAN single point, 2 runs (10 atoms): 7 s (7×7×7 k-mesh) and 8 s (4×4×4 k-mesh, spin-polarised) on 4 vCPUs (Intel Xeon).", "r²SCAN relaxation (10 atoms, 4×4×4 k-mesh, 4 steps): 9 s on 4 vCPUs (Intel Xeon).", "r²SCAN single point with band energies, 2 runs (10 atoms, 4×4×4 k-mesh): 6 s (bands at 33 k-points) and 8 s (bands at 19 k-points) on 4 vCPUs (Intel Xeon).", "Together these used 3.0 vCPU-minutes."]}}